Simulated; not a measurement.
{"what": "the Sb 3d, O 1s and Si 2p XPS lines at a defect", "defect": "a dangling bond on Si, backed by one Ge, one O and one Si", "passivant": "Sb in place of the Si", "place": "0.6 Å into the Si₀.₇₅Ge₀.₂₅ from interface 1, the upper (001) face of Si₀.₇₅Ge₀.₂₅ under SiO₂", "stack": "HfO₂/SiO₂ on Si₀.₇₅Ge₀.₂₅(001)", "series": ["XPS lines: one dangling bond's passivants (at H102, a dangling bond on Si, backed by one Ge, one O and one Si) in a stack of HfO₂/SiO₂ on Si₀.₇₅Ge₀.₂₅(001), by the passivant", "XPS lines: Sb in place of the Si on the dangling bonds in a stack of HfO₂/SiO₂ on Si₀.₇₅Ge₀.₂₅(001)", "XPS lines: Sb in place of the X (X is the site's own atom), at the dangling bond that H102 leaves in a stack of HfO₂/SiO₂ on Si(001), and in stacks of the same bonding, by the channel's share of Ge"], "model": "The clean cell has 289 atoms and is 10.9 × 10.9 Å in the plane. It repeats 16 Å of Si₀.₇₅Ge₀.₂₅, 6 Å of amorphous SiO₂, 10 Å of amorphous HfO₂ and 6 Å of amorphous SiO₂, with no vacuum. The cell is a periodic stack of 16 Å of Si₀.₇₅Ge₀.₂₅(001), at Si's r²SCAN lattice in the plane, and 10 Å of amorphous HfO₂, of about 9.5 g/cm³, with 6 Å of amorphous SiO₂ between them on each side. The alloy is ordered, and its outermost plane on each face is all Si. The channel's two faces have 24 Si–O and 4 Si–H bonds, and 2 Si–Si between their own atoms. The film has just enough oxygen to close every shell. The learned potentials NEP89 and PET-MAD melted the film and cooled it over about 160 ps, with restraints that kept the faces' chosen bonds, the layers and a small dipole, and kept it from crystallising. It was chosen from several such quenches for a clean gap and a weak field in the channel, in r²SCAN, as HfO₂/SiO₂ on Si(001), whose elements were then changed. r²SCAN made and undid 12 defects in it, to let it settle, and relaxed its atoms and its period. A real interface has many local structures, and this is only one model.", "method": "XPS binding energies by ΔSCF in VASP 6.6.1, with plane waves to 420 eV and PAW potentials, in the screened hybrid HSE06, the meta-GGA r²SCAN and the GGA PBEsol, each self-consistent. A binding energy is the total energy with one core electron taken from one atom, less the ground state's, with the atoms held. The valence electrons relax about the hole. The hole is spherical and has no spin, and the other core electrons are frozen, so there are no multiplets, spin–orbit splittings, satellites or widths. The structures were relaxed beforehand in our DFT code's HSE06. The runs have the one k-point (¼, ¼, ¼). The electron leaves the cell, and the hole's periodic images are removed by this study's own solution of Komsa and Pasquarello's model, with the layers' calculated optical permittivities. That leaves a lone hole at its nearest interface, with the thick layer on each side going on for ever, and with any layer of under 8.5 Å between them as it is. No layer has free carriers. The defect has the lowest form that a search found near its site, from starts that were built by rule or proposed by learned potentials. It's named as it was built, and its bonds show what it became. Only a few of the added and near atoms have a hole. Most near ones were picked for a bond to an added atom or for the largest change of their potential in our DFT code, so they aren't typical. Each charge has the spin that a search for lower electronic states found in our DFT code, and keeps it with the hole. Of the charges that stayed at the defect, those given are up to three that HSE06 has lowest as the Fermi level crosses the gap of Si₀.₇₅Ge₀.₂₅, with the one at its top, and the neutral one of a bare O vacancy. None under −4 was tried, and those over +4 only for some impurities and added protons. The defect's own images are removed by that model too, with static permittivities, and its cell is lined up with the clean stack at the far atoms. The PAW files are Ge_d_GW, H, Hf_sv_GW, O, Sb_d_GW and Si_GW. VASP's warning from BRMIX comes once, as a charged cell's run starts from neutral atoms' densities, and is harmless there. Where mixing didn't settle, a run went on by direct minimisation, and any error from FEXCP is that first try's.", "known_errors": "Against measurements, this study's HSE06 values (r²SCAN's at metals) were off on average by 0.32 eV (28.4%) in 55 shifts of atoms at interfaces or defects (with the right sign in 50 of the 51 of 0.3 eV or more), 0.33 eV (12.1%) in 16 shifts between layers (with the right sign in 16 of the 16 of 0.3 eV or more) and 0.42 eV (42% of a typical shift of 1 eV) in 38 lines counted from another element's or from a metal's Fermi level. Our marks are 25% with nine right signs in ten for each of the first two groups, and 0.5 eV for the third. By those, the first misses. Without GeO₂'s values, whose miss led us to change Ge's PAW file, the first group was 0.29 eV (26.6%) off, and the first misses. 49 more measured values have no calculated one. A measured peak's assignment to a bonding is itself often inferred, and some were measured on another shell, as Ga's and Ge's 3d. Of the shifts in the first two groups, O's 12 were 0.50 eV (32.1%) off; Si's 36 were 0.20 eV (10.8%) off. As a test of the frozen core, HSE06's shifts between gas molecules were set against all-electron ΔSCF in PySCF: Sb 3d was, in one shift, 0.10 eV (3%) too large; O 1s was, on average over 15 shifts, 0.02 eV (1%) off; Si 2p was, on average over 5 shifts, 0.26 eV (12%) too large. In r²SCAN, a cell of twice the area moved six shifts in three clean stacks by up to 0.04 eV (4% of a shift of 1 eV), and a 4 × 4 mesh of k-points by up to 0.01. A shift between two layers includes this model's interface dipole. Its error can only be judged from the band offsets, which have the functional's own error too. In our DFT code's HSE06 its barrier for holes from amorphous HfO₂ into amorphous SiO₂, as a mean over its interfaces, is 0.54 eV (53%) under the median of 2 laboratories' measurements. Over this study's defects the size checks average 0.02, 0.03 and 0.07 eV at charges 0, ±1 and ±2 (about 9, 3 and 6% of the initial-state changes), though far-reaching forms have none. At ±3 and ±4, where few have one, the correction for the defect's images averages 0.4 eV (25%). No higher charge has one, so those are the least sure. ", "notes": ["A hole and its periodic images can pull an empty level under the filled ones, and the lowest state then has electrons in that level, which sudden photoemission need not put there. Where that happened or was likely, or the run didn't settle, the value is instead that of the state which direct minimisation reaches from the ground state's orbitals, with no empty bands, of which VASP warns. That is so in r²SCAN and PBEsol for O212 in the clean stack, O247 in the clean stack and O142 in the clean stack."], "conventions": "A shift is positive where the binding energy is higher, and counts from a layer's mean line in the clean stack: O 1s from that of the amorphous SiO₂ between interfaces 1 and 2 and Si 2p from that of the Si₀.₇₅Ge₀.₂₅. A mean line is that of the layer's regular inner atoms, with their mean initial state and the mean screening of up to three of them. A shift's initial-state part is that of the core's Kohn–Sham level in the ground state, and its final-state part is the rest, which comes from how the hole is screened. Each binding energy is calculated as a difference from the same line in a gas, and put on an absolute scale by the measured O 1s at 539.9 eV in H₂O (as given in Huang, J. Chem. Theory Comput., 20, 7990, 2024) and Si 2p at 107.3 eV in SiH₄ (as given in Ozaki, arXiv:1607.05544, 2016). A shift uses no measured value. The valence edge of Si₀.₇₅Ge₀.₂₅ is its bulk's, at the layer's middle in the clean stack, in each functional's own bands, and a crystal's includes spin–orbit coupling. Its distance from this cell's last filled level is our DFT code's, with r²SCAN's for PBEsol. A measurement from the Fermi level is higher by that level's height over the edge. An IAO charge is an atom's charge in our DFT code's intrinsic atomic orbitals, in HSE06, without the hole. Atoms keep their numbers in the clean stack. A depth counts from the plane that divides two layers, which an interface's own atoms can lie on either side of. Interface 1 is the upper (001) face of Si₀.₇₅Ge₀.₂₅ under SiO₂. Interface 2 is the first interface of SiO₂ with HfO₂. Interface 3 is the second interface of SiO₂ with HfO₂. Interface 4 is the lower (001) face of Si₀.₇₅Ge₀.₂₅ under SiO₂. Added atoms follow the last. A change is an atom's binding energy with the defect, less its own in the clean stack. Places in Å count from the defect's centre, with z across the layers.", "mean_lines_of_the_clean_stack": [{"line": "Si 2p", "layer": "Si₀.₇₅Ge₀.₂₅", "inner_atoms": 48, "of_which_a_hole_counts_in_the_mean": 1, "shift_eV": "the zero", "Si 2p binding energy from the valence edge of Si₀.₇₅Ge₀.₂₅, eV": {"HSE06": 99.41, "r²SCAN": 99.54, "PBEsol": 99.83}, "standard_deviation_of_their_initial_state_shifts_in_PBEsol_eV": 0.08, "slope_of_the_layer's_initial_state_shifts_along_z_in_PBEsol_eV_per_nm": 0.04, "part of the line that is screening by the other layers, in the continuum model, eV": 0.02}, {"line": "Si 2p", "layer": "amorphous SiO₂ between interfaces 1 and 2", "inner_atoms": 9, "of_which_a_hole_counts_in_the_mean": 3, "shift_eV": {"HSE06": 3.74, "r²SCAN": 3.82, "PBEsol": 3.44}, "Si 2p binding energy from the valence edge of Si₀.₇₅Ge₀.₂₅, eV": {"HSE06": 103.14, "r²SCAN": 103.36, "PBEsol": 103.27}, "standard_deviation_of_their_initial_state_shifts_in_PBEsol_eV": 0.21, "slope_of_the_layer's_initial_state_shifts_along_z_in_PBEsol_eV_per_nm": -0.34, "part of the line that is screening by the other layers, in the continuum model, eV": -0.55}, {"line": "O 1s", "layer": "amorphous SiO₂ between interfaces 1 and 2", "inner_atoms": 14, "of_which_a_hole_counts_in_the_mean": 3, "shift_eV": "the zero", "O 1s binding energy from the valence edge of Si₀.₇₅Ge₀.₂₅, eV": {"HSE06": 532.23, "r²SCAN": 532.53, "PBEsol": 532.67}, "standard_deviation_of_their_initial_state_shifts_in_PBEsol_eV": 0.16, "slope_of_the_layer's_initial_state_shifts_along_z_in_PBEsol_eV_per_nm": -0.34, "part of the line that is screening by the other layers, in the continuum model, eV": -0.55}, {"line": "O 1s", "layer": "amorphous HfO₂", "inner_atoms": 27, "of_which_a_hole_counts_in_the_mean": 3, "shift_eV": {"HSE06": -1.34, "r²SCAN": -1.39, "PBEsol": -1.31}, "O 1s binding energy from the valence edge of Si₀.₇₅Ge₀.₂₅, eV": {"HSE06": 530.89, "r²SCAN": 531.14, "PBEsol": 531.36}, "standard_deviation_of_their_initial_state_shifts_in_PBEsol_eV": 0.23, "slope_of_the_layer's_initial_state_shifts_along_z_in_PBEsol_eV_per_nm": 0.02, "part of the line that is screening by the other layers, in the continuum model, eV": 0.01}, {"line": "Si 2p", "layer": "amorphous SiO₂ between interfaces 3 and 4", "inner_atoms": 8, "of_which_a_hole_counts_in_the_mean": 3, "shift_eV": {"HSE06": 3.93, "r²SCAN": 4.02, "PBEsol": 3.61}, "Si 2p binding energy from the valence edge of Si₀.₇₅Ge₀.₂₅, eV": {"HSE06": 103.34, "r²SCAN": 103.55, "PBEsol": 103.44}, "standard_deviation_of_their_initial_state_shifts_in_PBEsol_eV": 0.53, "slope_of_the_layer's_initial_state_shifts_along_z_in_PBEsol_eV_per_nm": -0.11, "part of the line that is screening by the other layers, in the continuum model, eV": -0.56}, {"line": "O 1s", "layer": "amorphous SiO₂ between interfaces 3 and 4", "inner_atoms": 16, "of_which_a_hole_counts_in_the_mean": 3, "shift_eV": {"HSE06": 0.05, "r²SCAN": 0.04, "PBEsol": 0.03}, "O 1s binding energy from the valence edge of Si₀.₇₅Ge₀.₂₅, eV": {"HSE06": 532.28, "r²SCAN": 532.57, "PBEsol": 532.7}, "standard_deviation_of_their_initial_state_shifts_in_PBEsol_eV": 0.33, "slope_of_the_layer's_initial_state_shifts_along_z_in_PBEsol_eV_per_nm": -0.11, "part of the line that is screening by the other layers, in the continuum model, eV": -0.55}], "the_same_atoms_in_the_clean_stack": [{"atom": "O97", "place": "0.1 Å into the Si₀.₇₅Ge₀.₂₅ from interface 1", "bonds_angstrom": {"Si94": 1.649, "Si91": 1.66}, "bond_angles_degrees": [144], "iao_charge": -0.89, "O 1s shift, eV": {"HSE06": -1.02, "r²SCAN": -0.99, "PBEsol": -0.98}, "parts_of_PBEsol's_shift_eV": {"initial_state": 0.07, "final_state": -1.05}}, {"atom": "Si88", "place": "1.8 Å into the Si₀.₇₅Ge₀.₂₅ from interface 1", "bonds_angstrom": {"Si91": 2.32, "Si75": 2.356, "Si96": 2.364, "Ge80": 2.405}, "iao_charge": -0.14, "Si 2p shift, eV": {"HSE06": -0.14, "r²SCAN": -0.14, "PBEsol": -0.14}, "parts_of_PBEsol's_shift_eV": {"initial_state": -0.25, "final_state": 0.11}}], "with_the_defect": [{"charge": "0", "net_spin_moment_mu_B": 0, "Fermi levels at which our DFT code's HSE06 has it lowest of the charges that stayed at the defect, in eV over the valence edge of Si₀.₇₅Ge₀.₂₅ where that layer comes nearest, in a gap of 0.91 eV": [0.0, 0.91], "place": "0.3 Å into the Si₀.₇₅Ge₀.₂₅ from interface 1", "new_bonds_angstrom": {"Ge81–Sb290": 2.58, "Si88–Sb290": 2.56, "O97–Sb290": 2.02}, "atoms_with_a_hole": [{"atom": "Sb290", "which": "added", "place": "0.3 Å into the Si₀.₇₅Ge₀.₂₅ from interface 1", "bonds_angstrom": {"O97": 2.017, "Si88": 2.556, "Ge81": 2.577}, "bond_angles_degrees": [94, 95, 101], "iao_charge": 0.63, "Sb 3d binding energy from the valence edge of Si₀.₇₅Ge₀.₂₅, less that of gaseous SbH₃ from the vacuum, eV": {"HSE06": -7.14, "r²SCAN": -6.96, "PBEsol": -6.86}}, {"atom": "O97", "which": "bonded to the added Sb", "place": "at interface 1", "bonds_angstrom": {"Si94": 1.622, "Sb290": 2.017}, "bond_angles_degrees": [151], "iao_charge": -0.92, "O 1s shift, eV": {"HSE06": -1.96, "r²SCAN": -1.93, "PBEsol": -1.87}, "parts_of_PBEsol's_shift_eV": {"initial_state": -0.4, "final_state": -1.47}, "change_eV": {"HSE06": -0.94, "r²SCAN": -0.94, "PBEsol": -0.88}, "parts_of_PBEsol's_change_eV": {"initial_state": -0.46, "final_state": -0.42}}, {"atom": "Si88", "which": "bonded to the added Sb", "place": "1.8 Å into the Si₀.₇₅Ge₀.₂₅ from interface 1", "bonds_angstrom": {"Si75": 2.349, "Si96": 2.366, "Ge80": 2.394, "Sb290": 2.556}, "iao_charge": -0.13, "Si 2p shift, eV": {"HSE06": -0.09, "r²SCAN": -0.1, "PBEsol": -0.09}, "parts_of_PBEsol's_shift_eV": {"initial_state": -0.12, "final_state": 0.03}, "change_eV": {"HSE06": 0.05, "r²SCAN": 0.04, "PBEsol": 0.05}, "parts_of_PBEsol's_change_eV": {"initial_state": 0.14, "final_state": -0.09}}], "near_atoms_angstrom": {"Sb290": [0.0, 0.0, 0.0], "O97": [-1.43, -1.38, 0.36], "Si88": [-1.51, 1.41, -1.51], "Ge81": [1.26, -1.43, -1.73], "O129": [-1.2, 0.43, 2.67], "O272": [0.7, -1.51, 2.71], "Si94": [-2.49, -2.48, -0.18], "Si217": [-0.76, -1.01, 3.3], "O101": [2.68, -2.16, 1.03], "Si175": [-1.44, 2.02, 2.83], "Si90": [2.31, -2.98, -0.32], "Si96": [-2.98, 2.36, 0.08], "O107": [-2.32, 2.57, 1.57], "Si76": [2.66, 0.08, -2.86], "O205": [-0.01, 2.77, 2.83], "Si75": [-0.13, 2.73, -2.88], "Si119": [2.23, -2.1, 2.58]}, "PBEsol's initial-state changes of the near atoms' lines, with no hole, eV": {"O97 1s": -0.46, "Si88 2p": 0.14, "Ge81 2p": 0.1, "O129 1s": 0.1, "O272 1s": 0.06, "Si94 2p": -0.23, "Si217 2p": 0.05, "O101 1s": 0.05, "Si175 2p": 0.06, "Si90 2p": 0.0, "Si96 2p": -0.01, "O107 1s": 0.03, "Si76 2p": 0.0, "O205 1s": 0.03, "Si75 2p": -0.02, "Si119 2p": 0.05}}], "agreement_of_the_functionals_on_the_changes": {"margin": 0.1, "all methods": {"on_each_atom's_sign": {"agree": 1, "disagree": 0, "too_close_to_tell": 1}, "on_each_pair's_order": {"agree": 1, "disagree": 0}}, "r²SCAN against HSE06": {"on_each_atom's_sign": {"agree": 1, "disagree": 0, "too_close_to_tell": 1}, "on_each_pair's_order": {"agree": 1, "disagree": 0}, "mean_difference": -0.005, "mean_absolute_difference_as_percent_of_the_mean_size": 1.0, "mean_absolute_difference_in_changes_between_atoms_as_percent_of_their_mean_size": 1.0}, "PBEsol against HSE06": {"on_each_atom's_sign": {"agree": 1, "disagree": 0, "too_close_to_tell": 1}, "on_each_pair's_order": {"agree": 1, "disagree": 0}, "mean_difference": 0.03, "mean_absolute_difference_as_percent_of_the_mean_size": 6.1, "mean_absolute_difference_in_changes_between_atoms_as_percent_of_their_mean_size": 6.1}}, "median minutes for one hole on 32 CPUs, with each functional starting from the last one's orbitals": {"PBEsol": 14.6, "r²SCAN": 13.0, "HSE06": 83.7}, "run_times": ["single points of the ground state in VASP, in PBEsol, then r²SCAN, then HSE06, 2 runs (288 to 289 atoms): 5,301 to 10,103 s each on 32 vCPUs (AMD EPYC, Intel Xeon).", "single points with a core hole in VASP, in PBEsol, then r²SCAN, then HSE06, 21 runs (288 to 289 atoms): 3,864 to 12,329 s each on 32 vCPUs (AMD EPYC, Intel Xeon).", "single points with a core hole and no empty bands in VASP, from PBEsol's ground state, in PBEsol, then r²SCAN, 3 runs (289 atoms): 1,570 to 3,064 s each on 32 vCPUs (AMD EPYC, Intel Xeon)."]}